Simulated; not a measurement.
{"formula": "BaGdNiFeO5", "space_group": "P4mm", "property": "relaxed structure and formation energy", "method": {"name": "r²SCAN+U (U = 2.4 eV on Ni and 2.5 eV on Fe)", "program": "dft", "known_error": "On oxides and halides with a U in our tests, it missed measured formation enthalpies by 0.03 eV per atom and volumes by 1% on average. Its competing phases and elements may have used any of our builds. Put on one zero, their energies agreed within 0.13 meV per atom in nine of ten, but about one magnetic run in fifty ended in another state."}, "notes": ["The hull is built from a list of measured and predicted phases of these elements, in the same method. Most of those were relaxed by a learned potential and then loosely by DFT, which in a few left the potential's cell as it was.", "The energies of the metals with a U, and of O₂, F₂ and Cl₂, each have a shift that is fitted to measured formation enthalpies.", "A label such as O1 counts that element's sites, in the structure's order.", "Our list of phases has no other structure of this formula, so none was compared.", "Its gap is called direct or indirect in the zone of the magnetic cell, which is twice as large as the crystal's primitive cell and folds its bands.", "In our tests on oxides, the gap in r²SCAN with a U missed measured ones by 0.5 eV on average, and was about as often too wide as too narrow.", "r²SCAN+U can choose the wrong magnetic order, or give one to a crystal that really has none."], "structure": {"cell": {"a": 3.928, "c": 7.548}, "sites": [["Ba", "1a", 0, 0, 0], ["Gd", "1a", 0, 0, 0.47], ["Ni", "1b", 0.5, 0.5, 0.2398], ["Fe", "1b", 0.5, 0.5, 0.7266], ["O", "1b", 0.5, 0.5, 0.9727], ["O", "2c", 0.5, 0, 0.2875], ["O", "2c", 0.5, 0, 0.6693]], "relaxed_in": "r²SCAN+U (U = 2.4 eV on Ni and 2.5 eV on Fe)", "before_relaxation": {"source": "a calculated one from the Open Quantum Materials Database", "space_group": "P4mm", "cell": {"a": 3.837, "c": 7.85}, "sites": [["Ba", "1a", 0, 0, 0], ["Gd", "1a", 0, 0, 0.4672], ["Ni", "1b", 0.5, 0.5, 0.2619], ["Fe", "1b", 0.5, 0.5, 0.7123], ["O", "1b", 0.5, 0.5, 0.9465], ["O", "2c", 0.5, 0, 0.279], ["O", "2c", 0.5, 0, 0.6455]]}}, "values": {"formation_energy_eV_per_atom": -2.503, "energy_above_hull_meV_per_atom": 33, "band_gap_eV": 1.28, "gap_is_direct": false, "least_direct_gap_eV": 1.75, "density_g_per_cm3": 6.97, "volume_Å3_per_atom": 12.94, "magnetic_order": "antiferromagnetic", "kind_of_order_is_decided_in_this_method": true, "net_moment_μB_per_formula_unit": 0.0, "dimensions_of_bonding": 3, "is_polar": true, "nearest_neighbours_Å": {"Fe–O": 1.86, "Ni–O": 2.0, "Gd–O": 2.4, "Ba–O": 2.79}, "neighbours": {"Ba": "12 O (4 at 2.79, 4 at 2.93 and 4 at 3.18 Å) [BaO₁₂ cuboctahedron]", "Gd": "8 O (4 at 2.40 and 4 at 2.47 Å) [GdO₈ cube]", "Ni": "5 O (4 at 2.00 and 1 at 2.02 Å) [NiO₅ square pyramid]", "Fe": "5 O (1 at 1.86 and 4 at 2.01 Å) [FeO₅ square pyramid]", "O1": "1 Fe at 1.86 Å, 1 Ni at 2.02 Å (Fe–O–Ni 180°) and 4 Ba at 2.79 Å", "O2": "2 Ni at 2.00 Å (159° apart), 2 Gd at 2.40 Å and 2 Ba at 2.93 Å", "O3": "2 Fe at 2.01 Å (155° apart), 2 Gd at 2.47 Å and 2 Ba at 3.18 Å"}, "shortest_distances_of_other_pairs_Å": {"Gd–Ni": 3.28, "Ba–Ni": 3.32, "Gd–Fe": 3.39, "Ba–Fe": 3.46, "Ba–Gd": 3.55, "Ni–Fe": 3.67, "Ba–Ba": 3.93, "Gd–Gd": 3.93, "Ni–Ni": 3.93, "Fe–Fe": 3.93}, "lowest_mixture_of_other_formulas": [{"formula": "BaGdFeO4", "space_group": "Pnma", "share_of_atoms": 0.778, "formation_energy_eV_per_atom": -2.909, "structure_is_by_analogy": true}, {"formula": "NiO", "space_group": "Fm-3m", "share_of_atoms": 0.222, "formation_energy_eV_per_atom": -1.234, "structure_is_from": "the Materials Project"}], "energy_above_that_mixture_meV_per_atom": 33}, "notes_on_the_results": {"notes": ["DFT reaches this structure both by itself and after a learned potential has taken the relaxation's first steps. No distortion of lower symmetry was looked for, except any that an order of spins or orbitals brings, so the crystal may be unstable against one.", "Through its 12 O, Ba shares faces with 4 Ba, 2 Gd, 4 Ni and 4 Fe, and corners with 4 Ba and 8 Gd. Through its 8 O, Gd shares faces with 2 Ba, edges with 4 Gd, 4 Ni and 4 Fe, and corners with 8 Ba. Through its 5 O, Ni shares faces with 4 Ba, edges with 4 Gd, and corners with 4 Ni (Ni–O–Ni 159°) and 1 Fe. Through its 5 O, Fe shares faces with 4 Ba, edges with 4 Gd, and corners with 1 Ni and 4 Fe (Fe–O–Fe 155°).", "The formation energy is relative to bcc Ba, ferromagnetic hcp Gd, Ni's fitted energy, Fe's fitted energy and O₂'s fitted energy.", "Occupations of the d shells' natural orbitals, out of 1 for each spin, with U = 2.5 eV on Fe and 2.4 eV on Ni: Ni, majority 1.00, 0.99 × 3, 0.98 and minority 1.00, 0.99 × 2, 0.21, 0.13; Fe, majority 1.00 × 3, 0.98 × 2 and minority 0.27, 0.25, 0.16 × 2, 0.09."]}, "run_times": {"relaxation_and_ground_state": ["The learned potential PET-OMat, first guess at the structure, which DFT may not use (9 atoms): 12 s on 4 vCPUs (AMD EPYC).", "r²SCAN+U single point, 17 runs (spin-polarised): from 13 s (9 atoms, 144 k-points, light settings) to 80 s (9 atoms, 810 k-points) on 4 vCPUs (Intel Xeon), summing to 8.0 min.", "r²SCAN+U single point, 5 runs (18 atoms, spin-polarised): from 8 s (72 k-points, light settings) to 26 s (200 k-points) on 16 vCPUs (Intel Xeon), summing to 67 s.", "r²SCAN+U search for the lowest filling of the orbitals, 2 runs (9 atoms, spin-polarised, light settings): 71 s (18 k-points) and 4.5 min (32 k-points) on 4 vCPUs (Intel Xeon).", "r²SCAN+U relaxation, 2 runs (spin-polarised): 21 s (18 atoms, 36 k-points, 6 steps) and 29 s (9 atoms, 384 k-points, 7 steps) on 16 vCPUs (Intel Xeon).", "r²SCAN+U relaxation (9 atoms, 128 k-points, spin-polarised, 7 steps): 47 s on 4 vCPUs (Intel Xeon).", "r²SCAN+U single point (9 atoms, 72 k-points, spin-polarised): 51 s on 4 vCPUs (Intel Xeon).", "r²SCAN+U single point with band energies, 3 runs (18 atoms, 200 k-points, spin-polarised): from 28 s (bands at 19 k-points) to 38 s (bands at 51 k-points) on 16 vCPUs (Intel Xeon), summing to 1.7 min.", "Together these used 2.0 vCPU-hours."]}}